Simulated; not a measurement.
{"formula": "Sr7Ca2", "space_group": "P-62m", "property": "magnetic ground state among collinear orders", "method": {"name": "r²SCAN", "program": "dft", "known_error": "On metals with no moment on V to Ni or in an f shell in our tests, it told rightly whether a magnet has a net moment or is an antiferromagnet in 4 of 7, gave moments to 7 of 18 that have no magnetic order, and made weak magnets' moments several times too large. Its competing phases and elements may have used any of our builds. Put on one zero, their energies agreed within 0.13 meV per atom in nine of ten, but about one magnetic run in fifty ended in another state."}, "notes": ["The moments are spins alone, and a site's is that within a sphere whose radius is about 0.4 of its atom's shortest bond."], "caution": "Some of these results are doubtful; see the notes after them.", "values": {"magnetic_order": "antiferromagnetic", "kind_of_order_is_decided_in_this_method": true, "net_moment_μB_per_formula_unit": 0.0}, "structure": {"cell": {"a": 11.631, "c": 4.144}, "sites": [["Sr", "1a", 0, 0, 0], ["Sr", "3f", 0.3602, 0, 0], ["Sr", "3g", 0.6871, 0, 0.5], ["Ca", "2d", "1/3", "2/3", 0.5]], "relaxed_in": "r²SCAN", "starting_structure": "a calculated one from the Alexandria database"}, "ground_state": {"method": "r²SCAN", "program": "dft", "energy_above_hull_meV_per_atom": 24}, "notes_on_the_results": {"notes": ["By their coarse meshes of k-points, the list's energies can be several meV off.", "Another structure of this formula, one from Alexandria in space group P-31m, lies 7 meV per atom below the crystal.", "Spins are parallel out to 4.14 Å, and opposed in 1/3 of the Ca–Ca pairs at 6.72 Å and in 1/3 at 7.89 Å. The spins form (100) layers 3.4 to 6.7 Å apart, two up and two down. Only some starts reach its moments, and DFT often gives such a metal moments that the real one lacks, so this one's may not be real.", "This is the lowest state found from six collinear starts. The list's distances and energies, per Ca, are from rougher runs with fewer k-points, on the structure to which parallel spins first relaxed. With the full k-points, this state lies 28 meV per Ca below parallel spins.", "Parallel spins gain 11.9 meV per Ca by a distortion that changes the crystal's symmetry, to which an opposed order led, and the comparison allows for that.", "In its magnetic order, a distortion shifts atoms by up to 0.03 Å, which is averaged out in the structure that is given."]}}